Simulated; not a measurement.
{"formula": "Ba2PtBiN", "space_group": "P4/mmm", "property": "plasma frequency and Fermi velocity", "method": {"name": "r²SCAN+rVV10", "program": "The DFT code and BoltzTraP2 26.3.1", "known_error": "In our tests on 28 metals, its plasma frequencies missed the measured ones by 13% in the median and were mostly too high, most of all in the magnets Fe and FeSn, at 1.7 and 2.6 times the measured."}, "notes": ["BoltzTraP2 interpolated the bands from 900 irreducible k-points. The sums over the Fermi surface are at 300 K, without spin–orbit coupling. The plasma frequency is Drude's, unscreened. All electrons are taken to have one mean free path λ, which isn't calculated. Correlations that make electrons heavier are left out."], "caution": "Some of these results are doubtful; see the notes after them.", "structure": {"cell": {"a": 6.078, "c": 3.779}, "sites": [["Ba", "2e", 0, 0.5, 0.5], ["Pt", "1a", 0, 0, 0], ["Bi", "1c", 0.5, 0.5, 0], ["N", "1b", 0, 0, 0.5]], "relaxed_in": "r²SCAN+rVV10", "starting_structure": "a calculated one from the Alexandria database"}, "values": {"plasma_frequency_eV": 4.32, "rms_fermi_velocity_1e5_m_per_s": 8.77, "resistivity_times_mean_free_path_1e-16_ohm_m2": 23.3, "lowest_plasma_frequency_eV": 0.86, "highest_plasma_frequency_eV": 7.39, "resistivity_times_mean_free_path_along_best_axis_1e-16_ohm_m2": 8.02, "resistivity_times_mean_free_path_along_worst_axis_1e-16_ohm_m2": 462}, "ground_state": {"method": "r²SCAN+rVV10", "program": "dft", "energy_above_hull_meV_per_atom": 47, "magnetic_order": "none"}, "notes_on_the_results": {"notes": ["The plasma frequency is 0.86 eV in the ab plane and 7.39 along c, with a root mean square of 4.32. On their own k-mesh, these sums have 0.26 states per eV and atom at the Fermi level.", "The resistivity times λ is 462 × 10⁻¹⁶ Ω m² in the ab plane and 8.02 along c, with a harmonic mean of 23.3.", "Its free electrons move almost only along one direction. Such a metal often opens a gap by a Peierls distortion, which needs a larger cell or less symmetry than the relaxation allows."]}, "run_times": {"this_property": ["r²SCAN+rVV10 single point with band energies, 2 runs (5 atoms, 350 k-points): 12 s (bands at 64 k-points) and 14 s (bands at 150 k-points) on 4 vCPUs (AMD EPYC).", "r²SCAN+rVV10 single point with band energies, 5 runs (5 atoms, 350 k-points): from 7 s (bands at 357 k-points) to 14 s (bands at 900 k-points) on 16 vCPUs (AMD EPYC), summing to 47 s.", "BoltzTraP2, band interpolation and Boltzmann transport, 4 runs (5 atoms, 3 bands): from 4 s (64 irreducible k-points) to 9 s (900 irreducible k-points) on 4 vCPUs, summing to 21 s.", "Together these used 16 vCPU-minutes."]}}